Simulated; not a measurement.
{"formula": "Ca2RhPtSn4", "space_group": "Amm2", "property": "optical response and colour of a metal", "method": {"name": "r²SCAN", "program": "dft", "known_error": "In our tests on 21 metals, its reflectance near 633 nm missed the measured one by 4 percentage points in the median, but by 19 to 28 in copper, TiN and AuAl₂, and in an earlier test by 38 in VN."}, "notes": ["The spectrum is that of independent particles, without local fields or spin–orbit coupling. The free electrons' damping isn't calculated, but taken as 0.1 eV. The transitions between bands are smeared by 0.1 eV, and their lifetimes, which would smooth peaks and dips, are left out.", "A reflectance is a flat surface's at normal incidence, and the colour is that of its mirror reflection in daylight. They and ε are means over polarisations. The film is free-standing and has that mean ε, and the sunlight is AM1.5G. The sphere is far smaller than the wavelength, and a value for a range is a mean over photon energy.", "The lowest plasmon is taken as the first energy at which ε₁ rises through zero with an ε₂ under 2, or under 5 if that zero is sharp. The strongest peak of energy loss can lie far higher. Over 8 eV ε₁ often grazes zero, so the plasmon can be many eV wide, and another zero could have counted. Its energy hasn't been tested against measurement."], "values": {"unscreened_plasma_energy_of_free_electrons_eV": 4.34, "least_unscreened_plasma_energy_over_polarisations_eV": 3.92, "polarisation_of_plasmon_and_onset": "along a", "lowest_plasmon_eV": 13.49, "interband_onset_eV": null, "reflectance_percent": {"450 nm": 49, "550 nm": 49, "633 nm": 48, "650 nm": 48}, "permittivity_at_633_nm": {"ε1": 2.1, "ε2": 16}, "interband_ε2": {"0.5 eV": 39, "0.75 eV": 26, "1 eV": 23, "1.25 eV": 21, "1.5 eV": 17, "2 eV": 16, "3 eV": 13, "5 eV": 7.4}, "colour_CIELAB": {"L*": 76, "a*": -1, "b*": 0, "C*": 1}, "sunlight_absorbed_by_an_opaque_piece_percent": 45, "daylight_through_a_10_nm_film_percent": 27, "width_of_hyperbolic_range_eV": 0.0, "absorption_of_a_small_sphere_in_water_um2_per_um3": {"400 to 700 nm": 16, "700 to 1350 nm": 7.5}, "mean_interband_ε2_from_800_to_2500_nm": 24}, "structure": {"cell": {"a": 7.573, "b": 4.359, "c": 10.965}, "sites": [["Ca", "2a", 0, 0, 0], ["Ca", "2b", 0.5, 0, 0.1346], ["Rh", "2a", 0, 0, 0.2754], ["Pt", "2b", 0.5, 0, 0.8575], ["Sn", "4c", 0.2006, 0, 0.7097], ["Sn", "4c", 0.2923, 0, 0.4212]], "relaxed_in": "r²SCAN", "starting_structure": "a calculated one from the Open Quantum Materials Database"}, "ground_state": {"method": "r²SCAN", "program": "dft", "energy_above_hull_meV_per_atom": 0, "magnetic_order": "none"}, "notes_on_the_results": {"notes": ["The free electrons' plasma energy is 4.34 eV (4.7 along a, 4.4 along b and 3.9 along c). The plasmon is given for light polarised along a, where the crystal conducts best. That polarisation's ε₁ first rises through zero at 1.46 eV, but with an ε₂ of 14 that is too damped to count as a plasmon. The lowest zero that is sharp, or has little loss, is the plasmon at 13.49 eV.", "For light polarised along a, the ε₂ of the transitions between bands is already over 1 at 0.3 eV, the lowest energy that is looked at, so no onset is given. A clear window, in which it stays under 1 just above the plasmon, is looked for only where the plasmon lies under 5 eV.", "At 633 nm, by axis, ε is 4.7 + 15i along a, 6.0 + 14i along b and −4.3 + 20i along c. Depending on the polarisation, it reflects 45% along a, 42% along b and 58% along c, a contrast of 16 points.", "The absorption of a small sphere of it in water has no strong, clear peak between 0.5 and 5 eV, but rises to 69 μm² per μm³ by 5 eV. The sphere's plasmon needs ε₁ near −3.5 and a small ε₂.", "From 1.46 eV to 4.34 eV, ε₁ is negative for one polarisation and positive for another, and that is the widest of several such stretches. But to count as hyperbolic it has to be larger in size than ε₂ in both, and no such range is 0.05 eV wide. Within that stretch it comes nearest at 2.48 eV, where ε is 2.7 + 17i along a, 3.8 + 16i along b and −3.3 + 14i along c."]}, "run_times": {"this_property": ["r²SCAN single point with independent-particle optics (8 atoms, 320 k-points, 80-point k-mesh for the optics, 129 bands, k·p interpolation between the k-points): 1.8 min on 4 vCPUs (AMD EPYC)."]}}